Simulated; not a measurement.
{"formula": "Co2InSnO6", "space_group": "R3", "property": "magnetic ground state among collinear orders", "method": {"name": "r²SCAN+U (U = 2.3 eV on Co)", "program": "dft", "known_error": "On oxides and halides with a U in our tests, it told rightly whether a magnet has a net moment or is an antiferromagnet in 158 of 184, missed measured ordered moments by 0.3 μB on average, and gave an order to 10 of 11 that really have none. Its competing phases and elements may have used any of our builds. Put on one zero, their energies agreed within 0.13 meV per atom in nine of ten, but about one magnetic run in fifty ended in another state."}, "notes": ["The moments are spins alone, and a site's is that within a sphere whose radius is about 0.4 of its atom's shortest bond.", "A label such as Co1 counts that element's sites, in the structure's order.", "The values with spin–orbit coupling rest on a further run, with no atom moved and the spins started along c. All the others leave it out.", "In our tests on oxides, the gap in r²SCAN with a U missed measured ones by 0.5 eV on average, and was about as often too wide as too narrow."], "caution": "Some of these results are doubtful; see the notes after them.", "values": {"magnetic_order": "ferromagnetic", "kind_of_order_is_decided_in_this_method": true, "net_moment_μB_per_formula_unit": 3.0, "magnetisation_T": 0.32, "site_moments_μB": {"Co1": 0.06, "Co2": 2.56}, "with_spin_orbit": {"sizes_of_spin_moments_μB": {"Co": {"from": 0.06, "to": 2.56}}, "net_spin_moment_μB_per_formula_unit": 3.0}, "without_it_on_the_same_k_points": {"sizes_of_spin_moments_μB": {"Co": {"from": 0.06, "to": 2.56}}, "net_spin_moment_μB_per_formula_unit": 3.0}, "list_of_orders": [{"order": "parallel spins", "energy_meV_per_magnetic_atom": 0}, {"order": "spins opposed in 1/3 of the Co2–Co2 pairs at 5.19 Å and 1/6 at 5.55 Å", "energy_meV_per_magnetic_atom": 4.9}, {"order": "spins opposed in 2/3 of the Co2–Co2 pairs at 5.19 Å and 2/3 at 5.55 Å", "energy_meV_per_magnetic_atom": 9.2}, {"order": "spins opposed in 2/3 of the Co2–Co2 pairs at 5.19 Å and 1/3 at 5.55 Å", "energy_meV_per_magnetic_atom": 11.4}]}, "structure": {"cell": {"a": 5.193, "c": 14.027}, "sites": [["Co", "3a", 0, 0, 0], ["Co", "3a", 0, 0, 0.4822], ["In", "3a", 0, 0, 0.2063], ["Sn", "3a", 0, 0, 0.6926], ["O", "9b", 0.0038, 0.2955, 0.0868], ["O", "9b", 0.0077, 0.6273, 0.2619]], "relaxed_in": "r²SCAN+U (U = 2.3 eV on Co)", "starting_structure": "a calculated one from the Alexandria database"}, "ground_state": {"method": "r²SCAN+U", "program": "dft", "energy_above_hull_meV_per_atom": 62}, "notes_on_the_results": {"notes": ["By their coarse meshes of k-points, the list's energies can be several meV off.", "This is the lowest state found from 11 collinear starts. The list's distances and energies, per magnetic atom, are from rougher runs with fewer k-points, on the structure relaxed from parallel spins. With the two compared states relaxed and with the full k-points, the best other state of short period (spins opposed in 2/3 of the pairs at 5.19 Å and 2/3 at 5.55 Å) lies 9.0 meV per magnetic atom higher. An order that turns over less often, as with two layers up and two down, or unevenly, as with one spin in four, lies closer to parallel spins, at +4.9 meV per magnetic atom with the full k-points, but isn't counted as the best other state. The list leaves out further states, from +19.8 up. The atoms that count as magnetic here are half of the Co.", "The electrons with a U may settle in several states, and this is the lowest that a search found in this cell. A run that starts from free atoms' orbitals, with high parallel spins, ends instead in a metal. That lies 80 meV per atom above the lowest state that a search of the orbitals finds, with both on a starting guess that a learned potential had relaxed and DFT hadn't."]}}